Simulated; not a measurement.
{"formula": "PdCd", "space_group": "P4/mmm", "property": "electric field gradients and quadrupole couplings", "method": {"name": "r²SCAN", "program": "our DFT code", "known_error": "In our tests on 74 crystals, 83 quadrupole couplings of various elements lay typically 10% from the measured ones, and within 25% four times in five, though small ones can be far off."}, "notes": ["The gradients are for atoms at rest. Vzz is the tensor's principal value of largest size. A coupling is the size of eQVzz/h, for the isotope's tabulated quadrupole moment Q (Stone, IAEA, INDC(NDS)-0833, 2021).", "The gradient at Pd is what is left of large parts that cancel. In our repeats of gradients over 0.3 × 10²¹ V/m² that passed our other checks, our DFT code's and VASP's sizes differed by over a quarter at 3 of 36 sites of Pd and 12 of 55 of Pt."], "caution": "Some of these results are doubtful; see the notes after them.", "values": {"sites": {"Pd": {"Vzz_1e21_V_per_m2": 4.12, "asymmetry": 0.0, "Vzz_axis": "along c", "isotope": "105Pd", "quadrupole_coupling_size_MHz": 65.7, "highest_NQR_line_MHz": 19.7}, "Cd": {"Vzz_1e21_V_per_m2": -3.92, "asymmetry": 0.0}}}, "structure": {"cell": {"a": 3.031, "c": 3.679}, "sites": [["Pd", "1a", 0, 0, 0], ["Cd", "1d", 0.5, 0.5, 0.5]], "relaxed_in": "r²SCAN", "starting_structure": "a measured one from the Crystallography Open Database"}, "ground_state": {"method": "r²SCAN", "program": "our DFT code", "energy_above_hull_meV_per_atom": 0, "magnetic_order": "none"}, "notes_on_the_results": {"notes": ["By Löwdin's projections, Pd's d orbitals hold 9.62 electrons, and dxy + dx²−y² − (dxz + dyz)/2 − dz² is −0.02, with z along the axis of Vzz. These counts move charge from anions to cations, so they compare only between sites with like neighbours, and to about 0.03 electron. A positive imbalance makes Vzz more positive, but uneven p orbitals, which aren't counted, often outweigh it.", "At Cd, a coarser mesh of k-points may change the gradient by up to a quarter, or by 0.04 × 10²¹ V/m² where it is small."]}, "run_times": {"this_property": ["Our DFT code, r²SCAN single point with electric field gradients, 2 runs (2 atoms): 11 s (11,552 k-points) and 26 s (28,392 k-points) on 4 vCPUs (AMD EPYC).", "Our DFT code, r²SCAN single point (2 atoms, 6,084 k-points): 12 s on 4 vCPUs (AMD EPYC).", "Together these used 3.3 vCPU-minutes."]}}